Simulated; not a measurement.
{"formula": "Ca8Ir2Pt", "space_group": "Cm", "property": "Mössbauer parameters", "of": {"nucleus": "193Ir"}, "method": {"name": "r²SCAN", "program": "dft", "known_error": "These runs use's own PAW data, which differ from the ground state's."}, "notes": ["Spin–orbit coupling is left out, which can move the gradients at and beside Ir and Pt. In our tests it moved some heavy elements' by next to nothing, and Bi's in Bi₂Se₃ by over half."], "structure": {"cell": {"a": 8.684, "b": 12.777, "c": 5.992, "beta": 107.79}, "sites": [["Ca", "2a", 0, 0, 0], ["Ca", "2a", 0.2744, 0, 0.5994], ["Ca", "4b", 0.1286, 0.2795, 0.7899], ["Ca", "4b", 0.3373, 0.3662, 0.3735], ["Ca", "4b", 0.4333, 0.1355, 0.1876], ["Ir", "4b", 0.1413, 0.1849, 0.3021], ["Pt", "2a", 0.6299, 0, 0.9708]], "relaxed_in": "r²SCAN", "starting_structure": "a calculated one from the Alexandria database"}, "values": {"sites": {"Ir": {"isomer_shift_mm_per_s": 2.21, "quadrupole_splitting_mm_per_s": -1.76, "Vzz_1e21_V_per_m2": -11.3, "asymmetry": 0.18, "Vzz_axis": "at 80° to its shortest bond (to Ca)"}}}, "ground_state": {"method": "r²SCAN", "program": "dft", "energy_above_hull_meV_per_atom": 77, "magnetic_order": "none"}, "notes_on_the_results": {"notes": ["The parameters are for atoms at rest. Velocities are for the γ ray of 73 keV. The splitting has the sign of eQVzz, for the ground level's tabulated quadrupole moment Q of +751 mb (Stone, IAEA, INDC(NDS)-0833, 2021).", "By Löwdin's projections in the DFT code, Ir's d orbitals hold 8.41 electrons, and dxy + dx²−y² − (dxz + dyz)/2 − dz² is +0.01, with z along the axis of Vzz. These counts move charge from anions to cations, so they compare only between sites with like neighbours, and to about 0.03 electron. A positive imbalance makes Vzz more positive, but uneven p orbitals, which aren't counted, often outweigh it.", "The isomer shift is against Ir metal, from the density at the nucleus by a straight line that is fitted to the measured shifts of 7 sites. So few sites make the known error itself unsure, and five of them are complex ions, which we calculated in salts of our own choice."]}, "run_times": {"this_property": ["r²SCAN single point with electric field gradients (11 atoms, 648 k-points): 4.9 min on 4 vCPUs (Intel Xeon).", "r²SCAN single point with electric field gradients on a coarser k-mesh as a check (11 atoms, 324 k-points): 2.7 min on 4 vCPUs (Intel Xeon).", "r²SCAN single point (11 atoms, 324 k-points): 19 s on 16 vCPUs (AMD EPYC).", "Together these used 35 vCPU-minutes."]}}